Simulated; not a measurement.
{"formula": "Y5PtIn2", "space_group": "Pbam", "property": "relaxed structure and formation energy", "method": {"name": "r²SCAN", "program": "dft", "known_error": "On alloys and other crystals with few anions or none in our tests, it missed measured formation enthalpies by 0.05 eV per atom and volumes by 1.5% on average. Its competing phases and elements may have used any of our builds. Put on one zero, their energies agreed within 0.13 meV per atom in nine of ten, but about one magnetic run in fifty ended in another state."}, "notes": ["A learned potential took the relaxation's first steps, and DFT finished it. No distortion of lower symmetry was looked for, except any that an order of spins or orbitals brings, so the crystal may be unstable against one.", "The values with spin–orbit coupling rest on a further run, with no atom moved. All the others leave it out.", "The hull is built from a list of measured and predicted phases of these elements, in the same method. Most of those were relaxed by a learned potential and then loosely by DFT, which in a few left the potential's cell as it was.", "In our tests the cohesive energies of 22 transition metals missed by 0.4 eV per atom on average, and a compound carries its elements' errors in proportion.", "The states at the Fermi level are averaged over about 0.1 eV.", "A label such as Y1 counts that element's sites, in the structure's order.", "The formation energy is relative to hcp Y (ferromagnetic in r²SCAN, unlike the real metal; the moments lower that metal by about 40 meV per Y atom), fcc Pt and tetragonal In.", "Our list of phases has no other structure of this formula, so none was compared."], "values": {"formation_energy_eV_per_atom": -0.706, "energy_above_hull_meV_per_atom": 38, "cohesive_energy_eV_per_atom": 4.59, "band_gap_eV": 0.0, "states_at_fermi_level_per_eV_per_atom": 0.75, "unenhanced_sommerfeld_coefficient_mJ_per_K2_per_mol_of_atoms": 1.77, "density_g_per_cm3": 6.54, "volume_Å3_per_atom": 27.58, "magnetic_order": "none", "formation_energy_with_spin_orbit_eV_per_atom": -0.706, "band_gap_with_spin_orbit_eV": 0.0, "states_at_fermi_level_with_spin_orbit_per_eV_per_atom": 0.72, "dimensions_of_bonding": 3, "is_polar": false, "nearest_neighbours_Å": {"Y–Pt": 2.82, "Y–In": 3.19}, "neighbours": {"Y1": "4 In at 3.22 Å, 8 Y (4 at 3.49, 2 at 3.77 and 2 at 3.78 Å) and 2 Pt at 3.69 Å", "Y2": "1 Pt at 2.82 Å, 4 In (2 at 3.19 and 2 at 3.29 Å) and 8 Y at 3.72 to 3.82 Å", "Y3": "2 Pt at 2.90 Å, 3 In (1 at 3.19, 1 at 3.30 and 1 at 3.50 Å) and 7 Y at 3.32 to 3.82 Å", "Pt": "8 Y (2 at 2.82, 4 at 2.90 and 2 at 3.69 Å)", "In": "9 Y at 3.19 to 3.50 Å"}, "lowest_mixture_of_other_formulas": [{"formula": "Y3In2", "space_group": "I4/mcm", "share_of_atoms": 0.625, "formation_energy_eV_per_atom": -0.592, "structure_is_by_analogy": true}, {"formula": "Y2Pt", "space_group": "Pnma", "share_of_atoms": 0.375, "formation_energy_eV_per_atom": -0.998, "structure_is_from": "the Materials Project"}], "energy_above_that_mixture_meV_per_atom": 38}, "structure": {"cell": {"a": 7.376, "b": 12.563, "c": 4.762}, "sites": [["Y", "2a", 0, 0, 0], ["Y", "4g", 0.1353, 0.2899, 0], ["Y", "4h", 0.1812, 0.5784, 0.5], ["Pt", "2c", 0, 0.5, 0], ["In", "4h", 0.0877, 0.8349, 0.5]], "relaxed_in": "r²SCAN", "before_relaxation": {"source": "a calculated one from the Alexandria database", "space_group": "Pbam", "cell": {"a": 7.264, "b": 12.589, "c": 4.827}, "sites": [["Y", "2a", 0, 0, 0], ["Y", "4g", 0.131, 0.2873, 0], ["Y", "4h", 0.1788, 0.5814, 0.5], ["Pt", "2c", 0, 0.5, 0], ["In", "4h", 0.0946, 0.8373, 0.5]]}}, "notes_on_the_results": {"notes": ["No lower state came from starting with parallel or opposed spins."]}, "run_times": {"relaxation_and_ground_state": ["The learned potential PET-MAD, first guess at the structure, which DFT may not use (16 atoms): 9 s on 4 vCPUs (AMD EPYC).", "r²SCAN single point, 3 runs (16 atoms): from 20 s (80 k-points, light settings) to 37 s (24 k-points, spin-polarised) on 4 vCPUs (Intel Xeon), summing to 85 s.", "r²SCAN single point, 9 runs: from 10 s (16 atoms, 80 k-points, spin-polarised, light settings) to 55 s (32 atoms, 48 k-points, spin-polarised, light settings) on 16 vCPUs, summing to 4.6 min.", "r²SCAN relaxation (16 atoms, 108 k-points, 6 steps): 18 s on 16 vCPUs (Intel Xeon).", "r²SCAN single point with band energies (16 atoms, 96 k-points, bands at 127 k-points): 28 s on 16 vCPUs (Intel Xeon).", "r²SCAN single point with density of states (16 atoms, 48 k-points, 384-point k-mesh for the density of states): 23 s on 16 vCPUs (Intel Xeon).", "r²SCAN+SOC single point with density of states (16 atoms, 48 k-points, 384-point k-mesh for the density of states): 32 s on 16 vCPUs (AMD EPYC).", "Together these used 1.8 vCPU-hours."]}}